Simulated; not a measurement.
{"formula": "CaCoH3", "space_group": "Pm-3m", "property": "effective masses", "method": {"name": "r²SCAN without spin–orbit coupling or phonons, as the bare bands' conductivity masses, averaged over each edge's carriers at 300 K", "program": "The DFT code and BoltzTraP2 26.3.1", "known_error": "We have no test on magnets or on bands as narrow as its holes', whose masses depend strongly on the functional, and whose real carriers often hop as small polarons."}, "notes": ["The distance to the next band is the least at one k-point, among the states within 0.1 eV of the edge.", "The moments are held in their order, which a real crystal may have lost at 300 K. Another order, even of nearly the same energy, can halve or double a heavy mass.", "The remaining notes are on the crystal's structure and ground state.", "r²SCAN can choose the wrong magnetic order, or give one to a crystal that really has none.", "r²SCAN puts the magnetic metals Cr, Fe and Co too low in energy beside many of their compounds, so this crystal's energy above the hull may be too high."], "caution": "Some of these results are doubtful; see the notes after them.", "values": {"electron_mass_mₑ": 2.2, "electron_density_of_states_mass_mₑ": 4.7, "effective_density_of_conduction_states_at_300_K_per_cm3": 2.6e+20, "distance_to_the_next_conduction_band_of_its_spin_eV": 1.01, "hole_mass_mₑ": 13, "hole_density_of_states_mass_mₑ": 39, "effective_density_of_valence_states_at_300_K_per_cm3": 6e+21, "distance_to_the_next_valence_band_of_its_spin_eV": 0.0}, "structure": {"cell": {"a": 3.523}, "sites": [["Ca", "1a", 0, 0, 0], ["Co", "1b", 0.5, 0.5, 0.5], ["H", "3c", 0, 0.5, 0.5]], "relaxed_in": "r²SCAN", "starting_structure": "a calculated one from the Open Quantum Materials Database"}, "ground_state": {"method": "r²SCAN", "program": "dft", "energy_above_hull_meV_per_atom": 5, "magnetic_order": "antiferromagnetic"}, "notes_on_the_results": {"notes": ["The gap of these bands, 1.97 eV, is well under HSE06's, 3.67, but HSE06 can overstate the gaps of such compounds, so either may be the nearer.", "The magnetic cell is twice as large as the crystal's primitive cell. That folds the bands, so the next band can be the same one, brought from another wavevector.", "The remaining notes are on the crystal's structure and ground state.", "Without a U, the gap in r²SCAN of a compound with moments on an open d shell can be several times too narrow."]}, "run_times": {"this_property": ["r²SCAN single point with band energies, 2 runs (10 atoms, 432 k-points, spin-polarised): 10 s (bands at 35 k-points) and 18 s (bands at 58 k-points) on 4 vCPUs (Intel Xeon).", "r²SCAN single point with band energies, 3 runs (10 atoms, 432 k-points, spin-polarised): from 8 s to 20 s (both of those: bands at 320 k-points) on 16 vCPUs, summing to 38 s.", "BoltzTraP2, band interpolation and Boltzmann transport (10 atoms, 12 bands, 247 irreducible k-points): 12 s on 4 vCPUs (AMD EPYC).", "Together these used 13 vCPU-minutes."]}}